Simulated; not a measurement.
{"formula": "Li4Sr2PbSn", "space_group": "Pmm2", "property": "band gap", "method": {"name": "HSE06, without phonons or spin–orbit coupling, but for the values that name the coupling", "program": "dft", "known_error": "In our tests HSE06 closed several narrow gaps, of up to 0.3 eV, and an optical one of 0.75 eV. A zero can also be false where the real crystal has a lower symmetry."}, "values": {"band_gap_eV": 0.0, "band_gap_with_spin_orbit_eV": 0.0}, "structure": {"cell": {"a": 4.921, "b": 6.739, "c": 6.382}, "sites": [["Li", "2g", 0, 0.209, 0], ["Li", "2h", 0.5, 0.2881, 0.2128], ["Sr", "1a", 0, 0, 0.5054], ["Sr", "1d", 0.5, 0.5, 0.7124], ["Pb", "1b", 0, 0.5, 0.3285], ["Sn", "1c", 0.5, 0, 0.8877]], "relaxed_in": "r²SCAN", "starting_structure": "a calculated one from the Open Quantum Materials Database"}, "ground_state": {"method": "r²SCAN", "program": "dft", "energy_above_hull_meV_per_atom": 0, "band_gap_eV": 0.0, "band_gap_with_spin_orbit_eV": 0.0, "magnetic_order": "none"}, "notes_on_the_results": {"notes": ["The valence and conduction bands overlap, by at least 0.17 eV.", "When HSE06 is made self-consistent with spin–orbit coupling, any gap is still under 0.05 eV."]}, "run_times": {"this_property": ["HSE06 single point with band energies (8 atoms, 72 k-points, bands at 7 k-points): 28 s on 16 vCPUs (Intel Xeon).", "HSE06+SOC single point with band energies (8 atoms, 72 k-points, bands at 4 k-points): 3.2 min on 16 vCPUs (Intel Xeon).", "Together these used 58 vCPU-minutes."]}}